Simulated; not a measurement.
{"title": "On bare α-Al₂O₃(0001), one Al atom takes 3 Cl and then 1 TMEDA", "sort": "ligand addition", "process": "A model of a step in thermal atomic layer etching. Materials and reagents are varied systematically, so this pair needn't be a known or workable etch.", "surface": "bare α-Al₂O₃(0001). The reacting atom is one of the top Al atoms, chosen for its low coordination. It starts with 3 O as neighbours.", "notation": "Each energy is that of its equation's right side less the left, so it's negative where energy is released. What isn't in square brackets is a gas. TMEDA is tetramethylethylenediamine.", "series": [{"series": "On oxides, a metal atom takes 3 Cl and then 1 TMEDA", "what_changes": "the surface", "here": "bare α-Al₂O₃(0001)"}, {"series": "On bare α-Al₂O₃(0001), one Al atom takes 3 Cl and then 1 of a neutral base", "what_changes": "the ligand", "here": "TMEDA"}], "method": {"slab": "The slab was cut from the bulk crystal, with 4 Al–O₃–Al layers, of which the lowest is held. Its back is bare and relaxed. For this record DFT relaxed all but the 35 held atoms of the slab's 140 (Al₅₆O₈₄), in a periodic cell of 12.58 by 12.58 Å at 120° (1.37 nm²) that is 27.5 Å high.", "dft": "Plane-wave PAW DFT in our DFT code, with a cutoff of 570 eV (around which the plane waves fade out), the Γ point alone, Gaussian smearing of 0.02 eV and a dipole correction. Each gas is one molecule in a box, at the same cutoff. Structures were converged on r²SCAN+rVV10's own forces, to 0.03 eV/Å unless a doubt says otherwise, by our optimiser, in which a learned potential only chooses the next point. Each energy is then a single point with a search for lower electronic states, magnetic ones included. The values in HSE06-D3(BJ), rev-vdW-DF2, RPBE and ωB97M-V are such single points on r²SCAN+rVV10's structures, and not those methods' own minima or saddles. RPBE has no dispersion term, so can put a state that dispersion binds, as it does a large adsorbed molecule, far too high.", "search": "Each changed surface was searched with the potential PET-MAD-S 1.6, learned from r²SCAN without spin, with D3(BJ) added, in 480 to 912 relaxations from random starts, short hot dynamics, ligands placed anew, hops of anions and hops of protons. Only forms in which every ligand is whole and bonded to the reacting atom, and no other metal atom has moved by over 1.6 Å, were counted. Those counts include a deeper search, from new starts and with more moves of anions, for the surface with 3 Cl on its Al atom and 3 H on its O atoms, the surface with 3 Cl and 1 TMEDA on its Al atom and 3 H on its O atoms and the surface without its Al atom and with 3 H in its place. Some of its starts had the Cl and OH where other ligands' searches had put them. The vacancy was also searched without the limit on moves, which gained 0.1 eV at most. Molecules' shapes and spins were searched with the learned potential OrbMol-v2. DFT relaxed the lowest one or few of each, and its own lowest is given. A lower form may exist.", "crystal": "The bulk crystal is Al₂O₃ in the space group R-3c, relaxed in r²SCAN+rVV10, with a 5×5×5 mesh of k-points."}, "known_errors": ["This sort of step hasn't been checked against measurements on surfaces.", "A search with twice the effort and another seed led DFT to a form of one of the changed surfaces over 0.1 eV lower in 11 of 46 repeated cases (by up to 1.33 eV). Those repeats were made without any deeper search. On halides, slabs with 1.5 to 2.1 times the atoms changed 12 cases' energies by 0.076 eV on average (2.1% of their mean size), and by at most 0.22. VASP, on the same structures and where it found the same total moments, changed 26 cases' energies by 0.035 eV on average (1.3% of their mean size), and by at most 0.18. A finer k-mesh changed 24 cases' energies by 0.007 eV on average (0.2% of their mean size), and by at most 0.08.", "With two or more ligands on the atom, one search alone can miss a far lower form. ", "Molecules and crystals passed our check of the changes between like cases, against measured or tabulated enthalpies, which include the vibrations that these energies lack. r²SCAN+rVV10's mean errors, with their shares of the enthalpies' mean size, were 0.17 eV (5%) for 19 sublimations of halides, 0.10 eV (9%) for 13 gaseous dimers and adducts, 0.31 eV (33%) for 9 gas reactions that each exchange two to four F for Cl (half of it from InF₃ alone) and 0.33 eV (35%) for 4 reactions that form gaseous acetylacetonates. In the first two groups its values mostly lie above the enthalpies. On r²SCAN+rVV10's structures the four shares were 4, 8, 50 and 52% in HSE06-D3(BJ); 11, 10, 39 and 46% in rev-vdW-DF2; 43, 42, 41 and 53% in RPBE; 4, 5, 35 and 24% in ωB97M-V.", "Energies are electronic ones, extrapolated to no smearing, with no zero-point, thermal or entropy terms and no spin–orbit coupling. They hold for this slab and coverage, and the slab's size wasn't varied for this case.", "These are differences between minima. No barrier was calculated, nor any decomposition of the ligands, and each gas is the one written molecule, though some would condense or form larger ones."], "values": [{"quantity": "energy to take up the last ligand", "definition": "[the surface with 3 Cl on its Al atom and 3 H on its O atoms] + TMEDA → [the surface with 3 Cl and 1 TMEDA on its Al atom and 3 H on its O atoms]", "eV": {"r²SCAN+rVV10": 0.21, "HSE06-D3(BJ)": 0.16, "rev-vdW-DF2": 0.3, "RPBE": 1.72, "ωB97M-V": 0.08}, "agreement": "The 4 methods with dispersion agree on the sign, and span 0.22 eV, or 105% of r²SCAN+rVV10's value. RPBE, without dispersion, has the same sign as r²SCAN+rVV10."}, {"quantity": "energy for the atom to leave with its ligands", "definition": "[the surface with 3 Cl and 1 TMEDA on its Al atom and 3 H on its O atoms] → [the surface without its Al atom and with 3 H in its place] + AlCl₃(TMEDA)", "eV": {"r²SCAN+rVV10": 3.53, "HSE06-D3(BJ)": 3.83, "rev-vdW-DF2": 3.25, "RPBE": 1.49, "ωB97M-V": 3.58}, "agreement": "The 4 methods with dispersion agree on the sign, and span 0.58 eV, or 16% of r²SCAN+rVV10's value. RPBE, without dispersion, has the same sign as r²SCAN+rVV10."}, {"quantity": "energy of the whole removal from this site", "definition": "[the starting surface] + 3 HCl + TMEDA → [the surface without its Al atom and with 3 H in its place] + AlCl₃(TMEDA)", "eV": {"r²SCAN+rVV10": -3.29, "HSE06-D3(BJ)": -3.05, "rev-vdW-DF2": -2.91, "RPBE": -2.12, "ωB97M-V": -3.19}, "agreement": "The 4 methods with dispersion agree on the sign, and span 0.38 eV, or 12% of r²SCAN+rVV10's value. RPBE, without dispersion, has the same sign as r²SCAN+rVV10."}, {"quantity": "energy of the whole removal from the bulk crystal", "definition": "[one Al atom's share of the bulk crystal] + 3 HCl + TMEDA → AlCl₃(TMEDA) + 1.5 H₂O", "eV": {"r²SCAN+rVV10": -0.36, "HSE06-D3(BJ)": -0.29, "rev-vdW-DF2": -0.34, "RPBE": -0.42, "ωB97M-V": -0.36}, "agreement": "The 4 methods with dispersion agree on the sign, and span 0.07 eV, or 19% of r²SCAN+rVV10's value. RPBE, without dispersion, has the same sign as r²SCAN+rVV10."}], "notes": ["With 3 Cl, the Al atom has moved 5.6 Å from its site.", "In the search for the surface with 3 Cl and 1 TMEDA on its Al atom and 3 H on its O atoms, the learned potential met a form 2.79 eV below its own lowest, in which a ligand was no longer bonded to the reacting atom, and which DFT didn't calculate. That form was passed over, so the state may be metastable.", "With 3 Cl and 1 TMEDA, the Al atom has moved 5.0 Å from its site, and is already partly removed.", "In r²SCAN+rVV10 the last TMEDA's uptake costs energy. Only forms that hold it on this Al atom were counted, so that state may be a forced one, whose energy includes the cost of opening the site, or a lower form was missed. The bonds that tie the atom to the surface fall from 3 to 1."], "states": {"about": "All of these are r²SCAN+rVV10's, unless a key names another method. An atom's number is its place in the cell, and a bonded neighbour is any atom within about 1.3 times the sum of the covalent radii. A slab's gap and edges are those of the whole thin slab at its k-points, surface states and underside included, so they aren't the material's own. Where a molecule has no bound empty level, its LUMO is a state of its box. The dipole is the whole cell's, and is positive where its positive end is on top. Numbers differ from state to state. Positions are those of the reacting atom, its ligands and their bonded neighbours, or of the atoms around a vacancy, with the vacuum along +z.", "each": [{"state": "the starting surface", "formula": "Al₅₆O₈₄", "bonded_neighbours_Å": {"Al139": "O130 1.69, O126 1.69, O118 1.69"}, "bonds_that_tie_it_to_the_surface_Å": {"Al139": [1.69, 1.69, 1.69]}, "bader_charges_e": {"Al139": 2.55}, "gap_eV": {"r²SCAN+rVV10": 5.37, "HSE06-D3(BJ)": 6.18}, "band_edges_from_the_vacuum_eV": {"r²SCAN+rVV10": {"highest_filled": -6.65, "lowest_empty": -1.28}, "HSE06-D3(BJ)": {"highest_filled": -7.37, "lowest_empty": -1.19}}, "dipole_e_Å": 0.01, "positions_Å": "O118 10.56 3.56 12.62; O126 8.71 5.81 12.62; O130 7.69 3.08 12.62; Al139 8.98 4.15 12.76"}, {"state": "the surface with 3 Cl on its Al atom and 3 H on its O atoms", "formula": "Al₅₆H₃O₈₄Cl₃", "other_starts_relaxed_by_dft_lie_higher_by_eV": [0.71, 1.08], "bonded_neighbours_Å": {"Al139": "O129 1.87, O115 1.88, O122 1.88, Cl144 2.38, Cl143 2.39, Cl146 2.40", "H141": "O130 0.97", "H142": "O118 0.96", "H145": "O126 0.96"}, "bonds_that_tie_it_to_the_surface_Å": {"Al139": [1.87, 1.88, 1.88]}, "ligands'_bonds_to_metal_atoms_Å": ["Cl: Cl143–Al138 2.25, Cl143–Al139 2.39", "Cl: Cl144–Al136 2.25, Cl144–Al139 2.38", "Cl: Cl146–Al135 2.25, Cl146–Al139 2.40"], "rise_from_its_starting_place_Å": 1.1, "bader_charges_e": {"Al139": 2.55, "Cl143": -0.84, "Cl144": -0.84, "Cl146": -0.84, "sum over the ligands": -2.52}, "gap_eV": {"r²SCAN+rVV10": 5.41, "HSE06-D3(BJ)": 6.24}, "dipole_e_Å": -0.27}, {"state": "the surface with 3 Cl and 1 TMEDA on its Al atom and 3 H on its O atoms", "formula": "Al₅₆C₆H₁₉N₂O₈₄Cl₃", "other_starts_relaxed_by_dft_lie_higher_by_eV": [0.33, 1.12, 1.18, 1.18], "bonded_neighbours_Å": {"Al139": "O123 1.77, N145 2.11, Cl143 2.16, Cl170 2.39, Cl169 2.58", "H141": "O118 0.96", "H142": "O126 0.97", "H144": "O130 0.96"}, "bonds_that_tie_it_to_the_surface_Å": {"Al139": [1.77]}, "ligands'_bonds_to_metal_atoms_Å": ["Cl: Cl143–Al139 2.16", "TMEDA: N145–Al139 2.11, N150–Al140 2.07", "Cl: Cl169–Al136 2.20, Cl169–Al139 2.58", "Cl: Cl170–Al137 2.28, Cl170–Al139 2.39"], "rise_from_its_starting_place_Å": 2.32, "bader_charges_e": {"Al139": 2.5, "Cl143": -0.83, "N145": -1.18, "N150": -1.18, "Cl169": -0.84, "Cl170": -0.85, "sum over the ligands": -2.49}, "gap_eV": {"r²SCAN+rVV10": 5.11, "HSE06-D3(BJ)": 5.8}, "band_edges_from_the_vacuum_eV": {"r²SCAN+rVV10": {"highest_filled": -5.55, "lowest_empty": -0.44}, "HSE06-D3(BJ)": {"highest_filled": -6.34, "lowest_empty": -0.54}}, "dipole_e_Å": 0.65, "positions_Å": "O118 10.48 3.58 12.59; O123 4.86 2.50 13.35; O126 8.71 5.79 12.62; O130 7.53 3.10 12.55; Al136 5.41 0.78 13.23; Al137 4.48 5.68 13.06; Al139 4.78 2.83 15.08; Al140 1.81 -2.03 13.12; H141 10.71 3.27 13.48; H142 8.96 4.86 12.70; Cl143 6.62 3.27 16.14; H144 7.43 3.33 13.47; N145 3.07 2.23 16.15; C146 1.88 2.96 15.63; C147 3.37 2.72 17.53; C148 2.67 0.76 16.34; C149 2.22 0.09 15.04; N150 1.95 -1.39 15.08; C151 0.66 -1.68 15.75; C152 3.05 -2.16 15.72; H153 2.03 4.03 15.73; H154 1.74 2.73 14.58; H155 1.00 2.67 16.21; H156 4.21 2.16 17.94; H157 2.49 2.59 18.16; H158 3.63 3.78 17.49; H159 1.86 0.79 17.08; H160 3.52 0.26 16.78; H161 1.32 0.55 14.66; H162 2.98 0.25 14.28; H163 0.46 -2.75 15.70; H164 0.68 -1.37 16.80; H165 -0.13 -1.15 15.22; H166 2.87 -3.22 15.56; H167 3.99 -1.89 15.25; H168 3.09 -1.97 16.80; Cl169 5.59 0.40 15.40; Cl170 4.28 5.16 15.28"}, {"state": "TMEDA", "formula": "C₆H₁₆N₂", "bader_charges_e": {"N6": -1.03}}, {"state": "the surface without its Al atom and with 3 H in its place", "formula": "Al₅₅H₃O₈₄", "bonded_neighbours_Å": {"H140": "O130 0.96", "H141": "O126 0.97", "H142": "O118 0.96", "O130": "H140 0.96, Al111 1.80, Al102 1.89", "O118": "H142 0.96, Al107 1.80, Al104 1.89", "O126": "H141 0.97, Al112 1.79, Al105 1.86"}, "gap_eV": {"r²SCAN+rVV10": 5.38, "HSE06-D3(BJ)": 6.21}, "dipole_e_Å": 0.02, "positions_Å": "O118 10.51 3.57 12.57; O126 8.73 5.80 12.60; O130 7.70 3.14 12.57; H140 7.38 3.18 13.48; H141 8.92 4.85 12.69; H142 10.59 3.30 13.48"}, {"state": "AlCl₃(TMEDA)", "formula": "AlC₆H₁₆N₂Cl₃", "other_starts_relaxed_by_dft_lie_higher_by_eV": [0.03], "bonded_neighbours_Å": {"Al1": "N10 2.15, N5 2.23, Cl3 2.16, Cl4 2.17, Cl2 2.20"}, "bader_charges_e": {"Al1": 2.48, "Cl2": -0.84, "Cl3": -0.83, "Cl4": -0.84, "N5": -1.15, "N10": -1.17}, "homo_lumo_gap_eV": {"r²SCAN+rVV10": 5.77, "HSE06-D3(BJ)": 6.08}, "positions_Å": "Al1 8.06 9.14 7.85; Cl2 7.58 10.52 6.20; Cl3 9.76 8.08 7.03; Cl4 6.12 8.19 7.91; N5 8.42 8.21 9.85; C6 7.30 8.42 10.79; C7 8.67 6.76 9.77; C8 9.63 8.89 10.34; C9 9.38 10.38 10.30; N10 8.93 10.78 8.94; C11 10.12 11.23 8.17; C12 7.99 11.92 9.06; H13 7.62 8.20 11.81; H14 6.91 9.43 10.73; H15 6.49 7.75 10.51; H16 9.56 6.57 9.17; H17 7.81 6.29 9.29; H18 8.80 6.34 10.77; H19 10.45 8.62 9.68; H20 9.87 8.57 11.36; H21 10.28 10.94 10.58; H22 8.60 10.65 11.02; H23 9.81 11.44 7.15; H24 10.53 12.13 8.64; H25 10.87 10.44 8.16; H26 8.46 12.72 9.65; H27 7.74 12.28 8.07; H28 7.08 11.60 9.56"}, {"state": "HCl", "formula": "HCl", "bonded_neighbours_Å": {"H1": "Cl2 1.28"}, "bader_charges_e": {"H1": 0.29, "Cl2": -0.29}}, {"state": "H₂O", "formula": "H₂O", "bonded_neighbours_Å": {"H1": "O2 0.96"}, "bader_charges_e": {"H1": 0.57, "O2": -1.14}}]}, "run_times": ["r²SCAN+rVV10 relaxation in our DFT code, with the learned potential PET-MAD choosing the steps, 12 runs (140 to 170 atoms): 36 to 399 s each on 16 vCPUs (AMD EPYC, Intel Xeon, Intel Xeon 6975P-C).", "r²SCAN+rVV10 single point in our DFT code, with a search for lower electronic states, 12 runs (140 to 170 atoms): 47 to 216 s each on 16 vCPUs (AMD EPYC, AMD EPYC 9755, Intel Xeon, Intel Xeon 6975P-C).", "search for low forms with the learned potential PET-MAD and D3(BJ), 21 runs (142 to 170 atoms): 1,371 to 8,160 s each on 16 vCPUs (AMD EPYC, Intel Xeon).", "search for low forms with the learned potential PET-MAD and D3(BJ) (140 atoms): 2,277 s on 32 vCPUs (Intel Xeon).", "rev-vdW-DF2 single point in our DFT code, with a search for lower electronic states, 5 runs (140 to 170 atoms): 32 to 80 s each on 16 vCPUs (AMD EPYC, Intel Xeon, Intel Xeon 6975P-C).", "RPBE single point in our DFT code, with a search for lower electronic states, 5 runs (140 to 170 atoms): 20 to 45 s each on 16 vCPUs (AMD EPYC, Intel Xeon).", "HSE06-D3(BJ) single point in our DFT code, with a search for lower electronic states, 3 runs (140 to 142 atoms): 14 to 16 s each on one H200.", "ωB97M-V single point in our DFT code, with a search for lower electronic states, 2 runs (140 to 142 atoms): 20 to 26 s each on one H200.", "HSE06-D3(BJ) single point in our DFT code, with a search for lower electronic states (146 atoms): 258 s on 16 vCPUs (AMD EPYC).", "ωB97M-V single point in our DFT code, with a search for lower electronic states (146 atoms): 1,210 s on 16 vCPUs (Intel Xeon).", "HSE06-D3(BJ) single point in our DFT code, with a search for lower electronic states (170 atoms): 17 s on one H100.", "ωB97M-V single point in our DFT code, with a search for lower electronic states, 2 runs (142 to 170 atoms): 30 to 33 s each on one H100.", "search for a molecule's low forms with the learned potential OrbMol-v2, 4 runs (2 to 28 atoms): 8 to 73 s each on 8 vCPUs (AMD EPYC).", "r²SCAN+rVV10 relaxation of a molecule in our DFT code, with the learned potential OrbMol-v2 choosing the steps, 5 runs (2 to 28 atoms): 13 to 68 s each on 16 vCPUs (AMD EPYC, Intel Xeon).", "r²SCAN+rVV10 single point of a molecule in our DFT code, with a search for lower electronic states, 3 runs (2 to 24 atoms): 32 to 62 s each on 8 vCPUs (AMD EPYC).", "rev-vdW-DF2 single point of a molecule in our DFT code, with a search for lower electronic states, 3 runs (2 to 24 atoms): 18 to 32 s each on 8 vCPUs (AMD EPYC).", "RPBE single point of a molecule in our DFT code, with a search for lower electronic states, 3 runs (2 to 24 atoms): 9 to 18 s each on 8 vCPUs (AMD EPYC).", "HSE06-D3(BJ) single point of a molecule in our DFT code, with a search for lower electronic states (24 atoms): 14 s on one H200.", "ωB97M-V single point of a molecule in our DFT code, with a search for lower electronic states (24 atoms): 26 s on one H200.", "r²SCAN+rVV10 single point of a molecule in our DFT code, with a search for lower electronic states, 2 runs (28 atoms): 79 to 135 s each on 16 vCPUs (Intel Xeon).", "rev-vdW-DF2 single point of a molecule in our DFT code, with a search for lower electronic states (28 atoms): 73 s on 16 vCPUs (Intel Xeon).", "RPBE single point of a molecule in our DFT code, with a search for lower electronic states (28 atoms): 66 s on 16 vCPUs (Intel Xeon).", "HSE06-D3(BJ) single point of a molecule in our DFT code, with a search for lower electronic states (28 atoms): 59 s on 16 vCPUs (AMD EPYC).", "ωB97M-V single point of a molecule in our DFT code, with a search for lower electronic states (28 atoms): 125 s on 16 vCPUs (AMD EPYC).", "HSE06-D3(BJ) single point of a molecule in our DFT code, with a search for lower electronic states, 2 runs (2 to 3 atoms): 17 to 20 s each on 8 vCPUs (AMD EPYC).", "ωB97M-V single point of a molecule in our DFT code, with a search for lower electronic states, 2 runs (2 to 3 atoms): 60 to 66 s each on 8 vCPUs (AMD EPYC).", "r²SCAN+rVV10 single point of the bulk crystal in our DFT code, with a search for lower electronic states (10 atoms): 4 s on 16 vCPUs (AMD EPYC).", "rev-vdW-DF2 single point of the bulk crystal in our DFT code, with a search for lower electronic states (10 atoms): 5 s on 16 vCPUs (AMD EPYC).", "RPBE single point of the bulk crystal in our DFT code, with a search for lower electronic states (10 atoms): 4 s on 16 vCPUs (AMD EPYC).", "HSE06-D3(BJ) single point of the bulk crystal in our DFT code, with a search for lower electronic states (10 atoms): 13 s on one H200.", "ωB97M-V single point of the bulk crystal in our DFT code, with a search for lower electronic states (10 atoms): 15 s on one H200."]}